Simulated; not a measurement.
{"formula": "CaIn2F8", "space_group": "C2/m", "property": "lattice thermal conductivity", "of": {"temperature_K": 300}, "method": {"name": "harmonic phonons by finite displacements in r²SCAN", "program": "Our DFT code for the forces and phonopy 4.13 for the interpolation, with our own scripts for the force constants and sums", "known_error": "In our tests of r²SCAN, 11 of 136 crystals with a measured structure had an imaginary mode, and in 7 crystals whose lowest mode was at 20i to 73i cm⁻¹, VASP's lay within 9 cm⁻¹ of it."}, "notes": ["The remaining notes are on the crystal's structure and ground state.", "The gap of a halide in r²SCAN is typically 25 to 35% too narrow, by our tests."], "caution": "Some of these results are doubtful; see the notes after them.", "values": {"conductivity_W_per_m_K": null}, "structure": {"cell": {"a": 6.583, "b": 9.733, "c": 4.075, "beta": 102.3}, "sites": [["Ca", "2a", 0, 0, 0], ["In", "4h", 0, 0.3213, 0.5], ["F", "4g", 0, 0.2434, 0], ["F", "4i", 0.3771, 0, 0.202], ["F", "8j", 0.1911, 0.1337, 0.5791]], "relaxed_in": "r²SCAN", "starting_structure": "a calculated one from the Alexandria database"}, "ground_state": {"method": "r²SCAN", "program": "our DFT code", "energy_above_hull_meV_per_atom": 31, "magnetic_order": "none"}, "notes_on_the_results": {"notes": ["No conductivity was calculated, since the Boltzmann equation needs every phonon to be real.", "There are imaginary modes at 4 of the 9 wavevectors that were calculated. The lowest calculated mode is 83i cm⁻¹ at Γ. It has 87% of its kinetic energy on Ca and 11% on F, and moves the atoms mostly along c. Ca moves furthest. So the crystal would distort at 0 K, unless zero-point motion prevents it. Heat can make such a structure stable, which harmonic phonons can't show."]}, "run_times": {"this_property": ["Our DFT code, r²SCAN single point, 23 runs (11 atoms, 128 k-points): 14 to 23 s each on 4 vCPUs (Intel Xeon), summing to 7.2 min.", "Our DFT code, r²SCAN single point, 102 runs: from 5 s (22 atoms, 64 k-points) to 79 s (44 atoms, 32 k-points) on 16 vCPUs, summing to 28 min.", "Our DFT code, r²SCAN DFPT permittivity and Born charges with their ground state (11 atoms, 80 k-points, further k-points of its own for the field's response): 16 s on 16 vCPUs (Intel Xeon).", "phonopy, phonon spectrum and thermal properties from given force constants (11 atoms): 4 s on 4 vCPUs (AMD EPYC).", "phonopy, phonon density of states from given force constants (11 atoms): 3 s on 4 vCPUs (AMD EPYC).", "Together these used 7.9 vCPU-hours."]}}